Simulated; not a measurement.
{"formula": "BiSn3Te4", "space_group": "R-3m", "property": "Bader charges", "method": {"name": "r²SCAN+rVV10, with Bader's analysis of the density", "program": "our DFT code", "known_error": "In our tests on over 100 crystals, our DFT code's and VASP's mean charges of an element differed by 0.01 e in the median, and by about 0.3 e at most, in perchlorates, where our DFT code's match a calculation with all the electrons."}, "notes": ["Sites are numbered by element in the order of the structure's list, and are given only where an element's atoms differ by 0.05 e or more.", "A Bader charge is not an oxidation state: in a salt it's usually smaller, and in an alloy it also counts how the atoms share the space.", "Our own script averages the atoms' charges, and gives any maximum of the density on a bond between two like atoms of a non-metal or metalloid to those atoms.", "Electrons between the atoms, as in an electride, count as an atom's unless the density has a maximum there.", "The values leave out spin–orbit coupling."], "structure": {"cell": {"a": 4.589, "c": 41.88}, "sites": [["Bi", "3a", 0, 0, 0], ["Sn", "3b", 0, 0, 0.5], ["Sn", "6c", 0, 0, 0.2491], ["Te", "6c", 0, 0, 0.1249], ["Te", "6c", 0, 0, 0.3755]], "relaxed_in": "r²SCAN+rVV10", "starting_structure": "a calculated one from the Materials Project"}, "values": {"mean_charges_e": {"Bi": 0.59, "Sn": 0.63, "Te": -0.62}, "charges_of_unlike_sites_e": {"Te1": -0.66, "Te2": -0.58}, "mean_basin_volumes_Å3": {"Bi": 28.9, "Sn": 26.2, "Te": 36.7}}, "ground_state": {"method": "r²SCAN+rVV10", "program": "our DFT code", "energy_above_hull_meV_per_atom": 69, "magnetic_order": "none"}, "run_times": {"this_property": ["Our DFT code, r²SCAN+rVV10 single point with Bader charges (8 atoms, 432 k-points): 32 s on 4 vCPUs (Intel Xeon)."]}}